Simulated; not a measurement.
{"formula": "BaO", "space_group": "Fm-3m", "property": "point defect", "of": {"defect": "Ba vacancy"}, "method": {"name": "r²SCAN supercell at one k-point, searched from several starting structures in PBEsol, corrected for its size, and set against HSE06's band edges", "program": "VASP 6.6.1, with our DFT code for the band edges and the permittivity, and pydefect 0.10.1 for the correction", "known_error": "This sort of defect wasn't checked systematically, but donors' levels deeper than 0.1 eV were 0.4 eV from measured ones on average, and anion vacancies' 0.6 eV, and localised holes were up to 0.8 eV too deep; formation energies were 0.5 eV off for Schottky and Frenkel pairs, nearly all in halides, and a like calculation of neutral oxygen vacancies was 0.8 eV off."}, "notes": ["At a charge of 0 or above, the vacancy's holes can bond the anions around it in many ways. So further starting structures brought those anions together, or moved one towards the empty site. The most promising new structures, if any, were also relaxed in r²SCAN, and count where it finds them clearly lower. A still lower one isn't ruled out.", "The remaining notes are on the crystal's structure and ground state.", "The gap in r²SCAN is typically 20 to 30% too narrow, by our tests."], "caution": "Some of these results are doubtful; see the notes after them.", "structure": {"cell": {"a": 5.544}, "sites": [["Ba", "4a", 0, 0, 0], ["O", "4b", 0.5, 0.5, 0.5]], "relaxed_in": "r²SCAN", "starting_structure": "a measured one from the Crystallography Open Database"}, "values": {"host_band_gap_eV": 3.32, "stable_charges": [0, -1, -2], "transition_levels": [{"charges": "0/-1", "above_valence_band_eV": null, "below_conduction_band_eV": null}, {"charges": "-1/-2", "above_valence_band_eV": 0.76, "below_conduction_band_eV": 2.57, "kind": "hole localised at the defect"}], "formation_energy_with_fermi_level_at_valence_band_top_eV": {"0": 2.86, "-1": 3.14, "-2": 3.9}, "formation_energy_with_fermi_level_in_mid_gap_eV": 0.58, "growth_for_these_energies": {"favours_the_defect": "most", "chemical_potentials_from_elements_at_0_K_eV": {"Ba": -4.42}, "in_equilibrium_with": ["O₂ gas at 1000 K and 1 bar"]}, "opposite_growth": {"chemical_potentials_from_elements_at_0_K_eV": {"Ba": -0.06}, "in_equilibrium_with": ["solid Ba₂O from our own calculations"], "adds_to_formation_energy_eV": 4.36}, "unpaired_electrons": {"0": 0, "-1": 1, "-2": 0}, "capture_of_a_carrier": {"charge_before": -1, "captures": "electron", "zero_phonon_line_eV": 2.57, "relaxation_energy_eV": 0.68, "mean_phonon_energy_meV": 35, "huang_rhys_factor": 19.5, "classical_barrier_to_nonradiative_capture_eV": 1.31, "emission_peak_if_radiative_eV": 1.89, "emission_width_at_300_K_eV": 0.47}}, "ground_state": {"method": "r²SCAN", "program": "our DFT code", "energy_above_hull_meV_per_atom": 0, "magnetic_order": "none"}, "notes_on_the_results": {"notes": ["Charges from +2 to −2 were calculated, in a supercell of 54 atoms whose images lie 11.8 Å apart. There, at one mean-value k-point, away from Γ, VASP relaxed 15 defect structures with PBEsol, and then, with r²SCAN, the best at each charge that the defect held. A relaxation stops, often at its first step in the second functional, once it is predicted to gain under 4 meV more in the first or 8 meV in the second, and that gain is counted. One that runs out of steps may have up to 50 meV left. The size correction (after Kumagai and Oba) uses a static permittivity of 59.", "Aligned by the mean electrostatic potential, HSE06's valence-band top lies 0.71 eV below r²SCAN's, and its conduction-band bottom 0.29 eV above r²SCAN's, whose gap is 2.32 eV with the supercell's settings. Unless it is said below, a deep level stays put while those edges move, so its depth changes by that edge's shift.", "The level (0/−1) isn't settled, since if the localised hole comes out too deep, it comes out too near the valence band. The crossing (0/−2) doesn't depend on that, and lies 0.52 eV above the valence-band top. At the level (−1/−2) the hole is localised on a pair of O that were 5.30 Å apart. Its energy is taken from the orbital that it empties, in the distorted cell with that orbital filled, since r²SCAN would spread it out, and moves with the valence-band top from r²SCAN to HSE06.", "At a charge of −2, its 6 nearest O (at first 2.77 Å away) move about 0.25 Å outwards. At a charge of 0, one O atom nearby moves 3.1 Å, into the empty site, and then has 1 O at 1.49 Å. At a charge of −1 the defect has the localised hole. It is shared by two O, which close from 5.30 to 5.02 Å and hold 57% and 23% of its orbital.", "At a charge of −1 the defect can capture an electron from the conduction-band bottom, which frees 2.57 eV. The atoms then move, by 2.8 amu^½ Å in mass-weighted distance, and give 0.68 eV to phonons, so the emission peaks at 1.89 eV. Of that relaxation, 0.35 eV is the correction for the cell's size, mostly for the ions' polarisation beyond it. The motion and its forces are only those within the cell. By the forces that set off that motion, the phonons' mean energy is 35 meV, and so the Huang–Rhys factor is 20. That makes the band 0.36 eV wide at half its height in the cold, and 0.47 eV at 300 K. The two states' parabolas cross 1.3 eV up, which is the classical barrier to capture without light. Any error in HSE06's gap passes into these energies. Stiff modes rule the phonons' mean energy, so the Huang–Rhys factor is a lower bound. In our tests in GaN, this method's emission peaks were 0.15 to 0.9 eV too low.", "By this method a hole also traps itself in the perfect crystal, by 0.15 eV, so no more than the rest of its depth binds it to the defect.", "These numbers aren't settled, and are only for information. Counted from the valence-band top, the runs put the level (0/−1) at 0.28 eV.", "O₂ is taken as no richer than at 1000 K and 1 bar, and all else is at 0 K. With the Fermi level less than 1.37 eV below the conduction-band bottom its energy is below zero, so it would form until it had pushed the Fermi level back.", "The charge −1 is stable by only 0.24 eV, which is within this method's error, so it may not be stable at all. Only the nearest neighbours are listed, so longer bonds may be left out. HSE06 often makes so wide a gap too narrow, by a few tenths of an eV or, in the widest, by over 2 eV, so levels may lie further from one edge or both than is given, and one just inside the true gap may be missed. The edges' error also passes into the formation energies of charged states, and of those with a shallow or localised carrier."]}, "run_times": {"this_property": ["Our DFT code, r²SCAN single point (2 atoms, 6×6×6 k-mesh): 3 s on 4 vCPUs (Intel Xeon).", "Our DFT code, HSE06 single point (2 atoms, 6×6×6 k-mesh): 3 s on 16 vCPUs (AMD EPYC).", "Our DFT code, r²SCAN single point with band energies (2 atoms, 432 k-points, bands at 4 k-points): 3 s on 4 vCPUs (Intel Xeon).", "Our DFT code, r²SCAN DFPT Γ-point phonons, permittivity and Born charges with their ground state (2 atoms, 7×7×7 k-mesh, further k-points of its own for the field's response): 7 s on 4 vCPUs (Intel Xeon).", "pydefect, finite-size charge corrections, 15 runs: 2 to 4 s each on 4 vCPUs, summing to 37 s.", "Its runs, timed or not, include those on the perfect crystal, and any on an element, but not those behind its hull of competing phases."]}}